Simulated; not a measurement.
{"series": "Guests in place of Ni at the Σ7 (321)[-111] symmetric tilt boundary of NiAl (CsCl type)", "what_changes": "the guest", "about": "These values are gathered from the members' own records, and the series may have further members that aren't given here. A pair of members is compared in the methods that have both. The methods disagree on it if two put it in opposite orders, each by more than any stated margin, and it's otherwise too close to tell if one is within that margin. Signs are counted likewise. A percentage is null where the mean size is within the margin. Agreement between methods doesn't show that they're right.", "quantities": [{"quantity": "segregation energy, in eV: the guest's lowest form at the boundary less its lowest in the bulk, so negative where it's bound", "methods_and_checks": [{"for": ["Al in place of Ni", "Si in place of Ni", "P in place of Ni", "S in place of Ni", "Cl in place of Ni", "Ti in place of Ni", "Cu in place of Ni", "Ru in place of Ni"], "about": "r²SCAN relaxations, from a learned potential's search, with the other methods as single points on those structures, scaled to their own lattices. They're at 0 K, with one guest in a small periodic cell. A guest is kept to its named sort of site, in the bulk too, though it may prefer another. In our tests on 6 cases in conducting compounds, twice the area moved the lowest segregation energy by 0.03 eV on average (3% of the mean size, and at most 0.05 eV), and the change in the work of separation by 0.02 eV on average (2% of the mean size, and at most 0.03 eV). Harder searches on other potentials found a form over 0.05 eV lower, in the bulk or at the boundary, in 1 of 20 random cases, and on the faces in 1 of 20. The wider cells were of NiAl, RuAl and TiN, the searches were in those, ZrN and TaN, and neither had a silicide or an antisite. Too few measurements could be compared to pass or fail our segregation energies in conducting compounds. Against the only one, a loosely measured free energy in NiAl, r²SCAN bound the guest too strongly, by 438% of the measured size."}, {"for": ["Mn in place of Ni", "Co in place of Ni"], "about": "r²SCAN relaxations, from a learned potential's search, with the other methods as single points on those structures, scaled to their own lattices. They're at 0 K, with one guest in a small periodic cell. A guest is kept to its named sort of site, in the bulk too, though it may prefer another. In our tests on 6 cases in conducting compounds, twice the area moved the lowest segregation energy by 0.03 eV on average (3% of the mean size, and at most 0.05 eV), and the change in the work of separation by 0.02 eV on average (2% of the mean size, and at most 0.03 eV). Harder searches on other potentials found a form over 0.05 eV lower, in the bulk or at the boundary, in 1 of 20 random cases, and on the faces in 1 of 20. The wider cells were of NiAl, RuAl and TiN, the searches were in those, ZrN and TaN, and neither had a silicide or an antisite. Too few measurements could be compared to pass or fail our segregation energies in conducting compounds. Against the only one, a loosely measured free energy in NiAl, r²SCAN bound the guest too strongly, by 438% of the measured size."}], "members": [{"member": "Al in place of Ni", "r²SCAN": -0.89, "PBEsol": -0.94, "RPBE": -0.85}, {"member": "Si in place of Ni", "r²SCAN": -1.33, "PBEsol": -1.28, "RPBE": -1.2}, {"member": "P in place of Ni", "r²SCAN": -1.65, "PBEsol": -1.49, "RPBE": -1.39}, {"member": "S in place of Ni", "r²SCAN": -1.66, "PBEsol": -1.44, "RPBE": -1.36}, {"member": "Cl in place of Ni", "r²SCAN": -1.59, "PBEsol": -1.19, "RPBE": -1.27}, {"member": "Ti in place of Ni", "r²SCAN": -1.19, "PBEsol": -1.13, "RPBE": -1.01}, {"member": "Mn in place of Ni", "r²SCAN": -0.56}, {"member": "Co in place of Ni", "r²SCAN": -0.05, "PBEsol": -0.08, "RPBE": -0.07}, {"member": "Cu in place of Ni", "r²SCAN": -0.29, "PBEsol": -0.29, "RPBE": -0.28}, {"member": "Ru in place of Ni", "r²SCAN": -0.16, "RPBE": -0.08}]}, {"quantity": "change in the ideal work of separation, in eV for each guest, when the boundary is parted into two free faces, with the guest in its lowest form on or just under either face", "methods_and_checks": [{"for": ["Al in place of Ni", "Si in place of Ni", "P in place of Ni", "S in place of Ni", "Cl in place of Ni", "Ti in place of Ni", "Cu in place of Ni", "Ru in place of Ni"], "about": "r²SCAN relaxations, from a learned potential's search, with the other methods as single points on those structures, scaled to their own lattices. They're at 0 K, with one guest in a small periodic cell. A guest is kept to its named sort of site, in the bulk too, though it may prefer another. In our tests on 6 cases in conducting compounds, twice the area moved the lowest segregation energy by 0.03 eV on average (3% of the mean size, and at most 0.05 eV), and the change in the work of separation by 0.02 eV on average (2% of the mean size, and at most 0.03 eV). Harder searches on other potentials found a form over 0.05 eV lower, in the bulk or at the boundary, in 1 of 20 random cases, and on the faces in 1 of 20. The wider cells were of NiAl, RuAl and TiN, the searches were in those, ZrN and TaN, and neither had a silicide or an antisite. Too few measurements could be compared to pass or fail our changes to cohesion in conducting compounds. r²SCAN had the right sign for 0 of 2 guests that mechanical tests find to strengthen NiAl's boundaries, or for 2 of 2 with the guest left where the cut finds it. No other compound was checked."}, {"for": ["Mn in place of Ni", "Co in place of Ni"], "about": "r²SCAN relaxations, from a learned potential's search, with the other methods as single points on those structures, scaled to their own lattices. They're at 0 K, with one guest in a small periodic cell. A guest is kept to its named sort of site, in the bulk too, though it may prefer another. In our tests on 6 cases in conducting compounds, twice the area moved the lowest segregation energy by 0.03 eV on average (3% of the mean size, and at most 0.05 eV), and the change in the work of separation by 0.02 eV on average (2% of the mean size, and at most 0.03 eV). Harder searches on other potentials found a form over 0.05 eV lower, in the bulk or at the boundary, in 1 of 20 random cases, and on the faces in 1 of 20. The wider cells were of NiAl, RuAl and TiN, the searches were in those, ZrN and TaN, and neither had a silicide or an antisite. Too few measurements could be compared to pass or fail our changes to cohesion in conducting compounds. r²SCAN had the right sign for 0 of 2 guests that mechanical tests find to strengthen NiAl's boundaries, or for 2 of 2 with the guest left where the cut finds it. No other compound was checked."}], "members": [{"member": "Al in place of Ni", "r²SCAN": -0.53, "PBEsol": -0.49, "RPBE": -0.38}, {"member": "Si in place of Ni", "r²SCAN": -0.54, "PBEsol": -0.45, "RPBE": -0.41}, {"member": "P in place of Ni", "r²SCAN": -1.11, "PBEsol": -0.94, "RPBE": -0.96}, {"member": "S in place of Ni", "r²SCAN": -2.36, "PBEsol": -2.05, "RPBE": -2.14}, {"member": "Cl in place of Ni", "r²SCAN": -4.1, "PBEsol": -3.75, "RPBE": -3.89}, {"member": "Ti in place of Ni", "r²SCAN": 0.2}, {"member": "Mn in place of Ni"}, {"member": "Co in place of Ni", "r²SCAN": 0.01, "PBEsol": 0.09, "RPBE": 0.09}, {"member": "Cu in place of Ni", "r²SCAN": -0.21, "PBEsol": -0.2, "RPBE": -0.19}, {"member": "Ru in place of Ni", "r²SCAN": 0.1, "PBEsol": 0.08, "RPBE": 0.05}]}]}